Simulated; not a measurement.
{"film": "amorphous InGaZnO₄ of low density (5.24 g/cm³)", "defect": "an oxygen vacancy", "method": "Plane-wave PAW DFT in VASP 6.6.1, with the potentials In_d, Ga_d_GW, Zn, O and H, at 450 eV, in a periodic amorphous cell of about 72 metal atoms, made self-consistent at the one k-point (¼, ¼, ¼). Each run begins with a rough one in PBEsol, which in a charged cell gives a BRMIX warning, as it starts from neutral atoms. Every run is a single point at a structure that r²SCAN relaxed in our DFT code, in a cell that a learned potential had quenched. A defect's structure is a minimum from a search about one site. It needn't be the lowest there, nor its charge the stable one. The cell has one defect for about 100 O, and a uniform background cancels any charge. Its O are matched to the perfect film's by the least movement, which also names any vacant site, and a distance from the defect is from the nearest of that site and its H. The O K edge is the absorption of X-rays by one O's 1s electron, in the dipole approximation, as the mean of three polarisations. The cell is made self-consistent, without spin, with a whole 1s electron or half of one taken from that O and from the cell, in the meta-GGA r²SCAN or LAK. With that density held, the empty levels are found at four special k-points. A line's energy is its level, plus the cost in total energy of the whole hole in the same functional, plus one constant for each method, which puts crystalline ZnO's highest peak at 537.6 eV, the median of seven published spectra, which span 1.1 eV. Lines are Gaussians, 1 eV wide at half height, and there are no vibrations or excitations of a second electron. Everything is for 528 to 548 eV. The edge is where the cross-section first reaches 0.25 Mb, the mean energy is weighted by it, and a peak is a maximum that stands out by 3% of the highest. An initial-state shift is the depth of r²SCAN's 1s level with no hole, less the mean in the perfect cell. For that, the levels of the half of the atoms that lie furthest from the defect are aligned with the perfect cell's. The O is the hydroxyl's, or at a vacancy the one within 4 Å whose level the vacancy changes most, up or down. It's compared with the O at the same site of the perfect film. A film's spectrum would be the mean over all its O. In, Ga and Zn count as bonded to O within 2.65, 2.35 and 2.5 Å, and to H within 2.45, 2.2 and 2.25, and H to O within 1.3.", "film's_making": "The film is modelled by 8 cubic, periodic and stoichiometric cells of 168 atoms, with no surface and no hydrogen of their own. A learned potential cooled each from a melt, at 10 K/ps from 1,900 to 700 K, in a swollen box that it then released, which left it less dense, with wider voids. r²SCAN relaxed the cells to zero pressure, though a cube keeps a shear stress of about 1 GPa, and aged them: it put a vacancy (neutral, and +2) or a proton at each O, or a hydride beside each metal atom, relaxed, undid that and relaxed again, and kept any form that was over 0.04 eV lower with no O–O or metal–metal bond. A wider search can still find lower ones. A sputtered or ALD film isn't made so, and its structure may differ.", "known_errors": "At three sites in r²SCAN with a whole hole, a 3×3×3 mesh in place of the four k-points changed the cross-section by 1% on average, and moved the edge and peaks by at most 0.1 eV, though a faint peak can come or go. No larger cell was tried, and no second code has repeated a spectrum.", "lab_check": "Six measured peaks of crystalline β-Ga₂O₃, In₂O₃ and Mg(OH)₂ were compared with our nearest ones. On the scale that we had fixed beforehand, from the highest peaks of ZnO and MgO, r²SCAN's with a whole hole were 1.0 eV off on average, or 30% of the peaks' spacing, which misses our bar of 15%. That matched different peaks of MgO, so after seeing the spectra we set the scale here on ZnO alone. On it the miss is 0.5 eV (15%) with a whole hole in either functional, which is no fresh test. Half a hole does as well on the oxides, but gives no separate first peak in the hydroxide. The heights weren't checked, and we found no measured spectrum of a film like these or of a defect.", "series": "O K edges: oxygen vacancies in amorphous InGaZnO₄ of low density (5.24 g/cm³)", "cell": {"name": "cell 5, site 98", "atoms_with_no_defect": "In24 Ga24 Zn24 O96", "side_Å": 13.19, "film's_density_g/cm³": 5.24}, "charge": "0", "metals_about_the_vacant_site_in_the_perfect_film": "InGaZn", "atoms_within_4_Å_of_the_defect_or_described_below,_by_their_numbers_in_this_cell,_xyz_in_Å": "the vacant site: 0.00 0.00 0.00; Ga 32: -1.32 -0.12 -0.61; Zn 48: -0.33 0.33 1.65; In 0: 1.13 0.72 -1.85; O 145: -0.69 -0.26 -2.43; O 88: 0.47 2.51 -0.90; O 121: -1.81 -1.97 -0.61; O 141: 1.03 -2.68 0.42; O 128: -2.53 1.30 -0.86; O 134: 1.02 1.50 2.36; Zn 57: -1.79 -1.97 1.36; O 98: -0.36 -1.53 2.59; Zn 71: 1.06 2.89 1.03; O 97: -1.91 1.31 2.31; In 20: -0.37 -2.52 -2.07; O 154: 1.64 -1.90 -2.21; Ga 30: 1.29 -2.36 2.19; O 158: 3.07 1.10 -1.39; Ga 24: 2.43 -2.57 -0.67; In 21: -1.70 3.15 -0.46; O 164: -3.50 -0.95 1.67", "about_this_form": ["This form is a minimum in r²SCAN, but not in HSE06. Relaxing it in HSE06 in our DFT code led to another structure, with a move of 0.6 Å. All values here, HSE06's included, are at r²SCAN's structure.", "In r²SCAN this form's highest filled level lies 0.3 to 0.7 eV under the conduction edge. "], "O": "atom 128", "is": "the most changed O within 4 Å", "neighbours_(and_how_many_O_each_metal_has)": "Ga at 1.84 Å (4 O), Ga at 1.88 Å (3 O), In at 2.07 Å (5 O)", "from_the_defect_Å": 2.97, "in_the_perfect_film": "Ga at 1.81 Å (4 O), Ga at 1.85 Å (4 O), In at 2.08 Å (5 O)", "moved_from_there_Å": 0.07, "initial-state_shift_in_r²SCAN_eV": 0.38, "of_which_the_change_from_the_perfect_film_eV": -0.29, "absorption_in_the_perfect_film": {"cross-section_in_Mb_at_every_0.5_eV_from_528_eV": {"r²SCAN, whole hole": "0.00 0.00 0.00 0.00 0.00 0.00 0.00 0.01 0.05 0.18 0.41 0.71 0.96 1.10 0.99 0.82 0.74 0.73 0.86 1.06 1.10 1.01 0.85 0.68 0.56 0.41 0.32 0.32 0.34 0.35 0.38 0.40 0.36 0.35 0.36 0.35 0.31 0.31 0.35 0.37 0.36", "r²SCAN, half a hole": "0.00 0.00 0.00 0.00 0.00 0.00 0.01 0.03 0.09 0.19 0.32 0.46 0.65 0.99 1.19 1.05 0.82 0.71 0.81 0.98 1.19 1.34 1.24 1.09 0.84 0.55 0.45 0.44 0.44 0.48 0.52 0.49 0.45 0.43 0.41 0.36 0.34 0.38 0.42 0.41 0.39", "LAK, whole hole": "0.00 0.00 0.00 0.00 0.00 0.00 0.00 0.01 0.06 0.19 0.43 0.72 0.99 1.09 0.93 0.77 0.69 0.70 0.86 1.04 1.05 0.97 0.83 0.67 0.55 0.40 0.31 0.31 0.33 0.33 0.36 0.38 0.35 0.34 0.35 0.33 0.30 0.31 0.36 0.37 0.35"}, "peaks_in_eV_(and_Mb)": {"r²SCAN, whole hole": "534.5 (1.10), 537.8 (1.11), 543.3 (0.40)", "r²SCAN, half a hole": "535.0 (1.19), 538.5 (1.34), 543.0 (0.52)", "LAK, whole hole": "534.4 (1.09), 537.7 (1.07), 543.4 (0.38)"}, "edge_eV": {"r²SCAN, whole hole": 532.68, "r²SCAN, half a hole": 532.74, "LAK, whole hole": 532.65}, "mean_energy_eV": {"r²SCAN, whole hole": 538.75, "r²SCAN, half a hole": 539.14, "LAK, whole hole": 538.72}}, "absorption_with_the_defect": {"cross-section_in_Mb_at_every_0.5_eV_from_528_eV": {"r²SCAN, whole hole": "0.00 0.00 0.00 0.00 0.00 0.00 0.02 0.10 0.22 0.34 0.45 0.60 0.80 0.96 0.92 0.82 0.76 0.81 0.95 1.04 1.04 0.96 0.77 0.60 0.46 0.37 0.33 0.31 0.31 0.36 0.42 0.43 0.41 0.41 0.39 0.35 0.35 0.36 0.36 0.36 0.33", "r²SCAN, half a hole": "0.00 0.00 0.00 0.00 0.00 0.02 0.08 0.15 0.23 0.30 0.41 0.55 0.74 0.91 0.94 0.84 0.78 0.85 0.95 1.13 1.33 1.31 1.09 0.84 0.63 0.50 0.43 0.40 0.44 0.50 0.54 0.53 0.50 0.46 0.41 0.40 0.42 0.41 0.41 0.39 0.36", "LAK, whole hole": "0.00 0.00 0.00 0.00 0.00 0.00 0.03 0.11 0.23 0.34 0.45 0.61 0.81 0.94 0.88 0.77 0.70 0.80 0.96 1.01 1.01 0.93 0.75 0.57 0.43 0.35 0.32 0.31 0.30 0.36 0.42 0.42 0.39 0.39 0.37 0.34 0.34 0.35 0.35 0.34 0.32"}, "peaks_in_eV_(and_Mb)": {"r²SCAN, whole hole": "534.6 (0.97), 537.8 (1.05), 543.3 (0.44)", "r²SCAN, half a hole": "534.8 (0.95), 538.2 (1.35), 543.0 (0.54)", "LAK, whole hole": "534.5 (0.94), 537.6 (1.01), 543.2 (0.43)"}, "edge_eV": {"r²SCAN, whole hole": 532.12, "r²SCAN, half a hole": 532.15, "LAK, whole hole": 532.09}, "mean_energy_eV": {"r²SCAN, whole hole": 538.74, "r²SCAN, half a hole": 539.01, "LAK, whole hole": 538.71}}, "change_from_the_perfect_film_eV": {"edge": {"r²SCAN, whole hole": -0.56, "r²SCAN, half a hole": -0.59, "LAK, whole hole": -0.56}, "mean energy": {"r²SCAN, whole hole": -0.01, "r²SCAN, half a hole": -0.13, "LAK, whole hole": -0.01}}, "run_times": ["r²SCAN ground state, with core levels and field gradients, in VASP, 2 runs (167 to 168 atoms): 764 to 907 s each on 16 vCPUs (AMD EPYC, Intel Xeon).", "r²SCAN single point with a core hole, and its absorption at that density, in VASP, 2 runs (167 to 168 atoms): 2,250 to 2,361 s each on 16 vCPUs (Intel Xeon).", "r²SCAN single point with half a core hole, and its absorption at that density, in VASP, 2 runs (167 to 168 atoms): 1,816 to 2,294 s each on 16 vCPUs (AMD EPYC, Intel Xeon).", "LAK single point with a core hole, and its absorption at that density, in VASP, 2 runs (167 to 168 atoms): 1,846 to 2,569 s each on 16 vCPUs (AMD EPYC, Intel Xeon).", "LAK ground state, with core levels and field gradients, in VASP, 2 runs (167 to 168 atoms): 695 to 965 s each on 16 vCPUs (AMD EPYC, Intel Xeon)."]}